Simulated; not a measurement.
{"formula": "Ta5Ru6Al", "space_group": "Immm", "property": "electric field gradients and quadrupole couplings", "method": {"name": "r²SCAN", "program": "dft", "known_error": "In our tests on 74 crystals, 83 quadrupole couplings of various elements lay typically 10% from the measured ones, and within 25% four times in five, though small ones can be far off."}, "notes": ["The gradients are for atoms at rest. Vzz is the tensor's principal value of largest size. A coupling is the size of eQVzz/h, for the isotope's tabulated quadrupole moment Q (Stone, IAEA, INDC(NDS)-0833, 2021). A site's number counts its element's sites in the structure's order.", "Spin–orbit coupling is left out, which can move the gradients at and beside Ta. In our tests it moved some heavy elements' by next to nothing, and Bi's in Bi₂Se₃ by over half."], "caution": "Some of these results are doubtful; see the notes after them.", "values": {"sites": {"Ta1": {"Vzz_1e21_V_per_m2": 16.8, "asymmetry": 0.45, "isotope": "181Ta", "quadrupole_coupling_size_MHz": 1289, "highest_NQR_line_MHz": 271}, "Ta2": {"Vzz_1e21_V_per_m2": -5.1, "asymmetry": 0.43, "isotope": "181Ta", "quadrupole_coupling_size_MHz": 391, "highest_NQR_line_MHz": 82.2}, "Ta3": {"Vzz_1e21_V_per_m2": 1.95, "asymmetry": 0.95, "isotope": "181Ta", "quadrupole_coupling_size_MHz": 150, "highest_NQR_line_MHz": 28.9}, "Ru1": {"Vzz_1e21_V_per_m2": -2.99, "asymmetry": 0.61, "isotope": "101Ru", "quadrupole_coupling_size_MHz": 33.3, "highest_NQR_line_MHz": 9.39}, "Ru2": {"Vzz_1e21_V_per_m2": 4.66, "asymmetry": 0.03, "isotope": "101Ru", "quadrupole_coupling_size_MHz": 51.8, "highest_NQR_line_MHz": 15.5}, "Al": {"Vzz_1e21_V_per_m2": -0.6, "asymmetry": 0.31, "Vzz_axis": "along a", "isotope": "27Al", "quadrupole_coupling_size_MHz": 2.12, "highest_NQR_line_MHz": 0.623}}}, "structure": {"cell": {"a": 4.332, "b": 6.559, "c": 12.923}, "sites": [["Ta", "2a", 0, 0, 0], ["Ta", "4i", 0, 0, 0.331], ["Ta", "4j", 0.5, 0, 0.1543], ["Ru", "4h", 0, 0.2288, 0.5], ["Ru", "8l", 0, 0.2615, 0.1677], ["Al", "2d", 0.5, 0, 0.5]], "relaxed_in": "r²SCAN", "starting_structure": "a calculated one from the Alexandria database"}, "ground_state": {"method": "r²SCAN", "program": "dft", "energy_above_hull_meV_per_atom": 61, "magnetic_order": "none"}, "notes_on_the_results": {"notes": ["By Löwdin's projections, Al's p orbital along the axis of Vzz holds 0.83 electrons, and the two across it 0.82 each on average. These counts move charge from anions to cations, so they compare only between sites with like neighbours, and to about 0.03 electron. In our tests an imbalance of under 0.2 electron followed the gradient poorly.", "At Ta1, Ta2, Ta3, Ru1 and Ru2, a coarser mesh of k-points may change the gradient by up to a quarter, or by 0.04 × 10²¹ V/m² where it is small.", "Where the asymmetry is near 1, Vzz's sign and axis say little."]}, "run_times": {"this_property": ["r²SCAN single point with electric field gradients (12 atoms, 1,024 k-points): 14 s on 16 vCPUs (AMD EPYC).", "r²SCAN single point with electric field gradients (12 atoms, 480 k-points): 23 s on 4 vCPUs (AMD EPYC).", "r²SCAN single point (12 atoms, 480 k-points): 23 s on 4 vCPUs (AMD EPYC).", "Together these used 6.8 vCPU-minutes."]}}